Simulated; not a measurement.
{"formula": "Ni6Pd5Pt", "space_group": "Immm", "property": "electric field gradients and quadrupole couplings", "method": {"name": "r²SCAN", "program": "our DFT code", "known_error": "These runs use our DFT code's usual PAW data, as the ground state did."}, "notes": ["The gradients are for atoms at rest. Vzz is the tensor's principal value of largest size. A coupling is the size of eQVzz/h, for the isotope's tabulated quadrupole moment Q (Stone, IAEA, INDC(NDS)-0833, 2021). A site's number counts its element's sites in the structure's order.", "Spin–orbit coupling is left out, which can move the gradients at and beside Pt. In our tests it moved some heavy elements' by next to nothing, and Bi's in Bi₂Se₃ by over half.", "We haven't compared a gradient at Pt with measurement, so the known error doesn't cover it.", "The gradients are those of the magnetic state, whose order, uneven filling of the orbitals or slight distortion can give a site a gradient or an asymmetry that the structure's symmetry forbids. Where it makes a site's atoms differ, the largest is given. An NQR line leaves out the hyperfine field of that order, which would split it.", "The remaining notes are on the crystal's structure and ground state.", "r²SCAN can give a metal moments that are too large, or that the real one lacks, and can choose the wrong order."], "structure": {"cell": {"a": 3.81, "b": 7.136, "c": 11.423}, "sites": [["Ni", "4g", 0, 0.251, 0], ["Ni", "8l", 0, 0.2495, 0.3339], ["Pd", "2b", 0, 0.5, 0.5], ["Pd", "4i", 0, 0, 0.166], ["Pd", "4j", 0.5, 0, 0.3325], ["Pt", "2c", 0.5, 0.5, 0]], "relaxed_in": "r²SCAN", "starting_structure": "a calculated one from the Alexandria database"}, "values": {"sites": {"Ni1": {"Vzz_1e21_V_per_m2": 2.39, "asymmetry": 0.63, "isotope": "61Ni", "quadrupole_coupling_size_MHz": 9.35, "highest_NQR_line_MHz": 4.97}, "Ni2": {"Vzz_1e21_V_per_m2": 2.34, "asymmetry": 0.43, "isotope": "61Ni", "quadrupole_coupling_size_MHz": 9.16, "highest_NQR_line_MHz": 4.72}, "Pd1": {"Vzz_1e21_V_per_m2": 1.86, "asymmetry": 0.2, "isotope": "105Pd", "quadrupole_coupling_size_MHz": 29.7, "highest_NQR_line_MHz": 8.83}, "Pd2": {"Vzz_1e21_V_per_m2": 1.96, "asymmetry": 0.07, "isotope": "105Pd", "quadrupole_coupling_size_MHz": 31.3, "highest_NQR_line_MHz": 9.38}, "Pd3": {"Vzz_1e21_V_per_m2": 1.93, "asymmetry": 0.09, "isotope": "105Pd", "quadrupole_coupling_size_MHz": 30.9, "highest_NQR_line_MHz": 9.25}, "Pt": {"Vzz_1e21_V_per_m2": 2.76, "asymmetry": 0.34, "Vzz_axis": "along b"}}}, "ground_state": {"method": "r²SCAN", "program": "our DFT code", "energy_above_hull_meV_per_atom": 48, "magnetic_order": "ferromagnetic"}, "notes_on_the_results": {"notes": ["By Löwdin's projections in our DFT code, Pt's d orbitals hold 9.05 electrons, and dxy + dx²−y² − (dxz + dyz)/2 − dz² is −0.04, with z along the axis of Vzz. These counts move charge from anions to cations, so they compare only between sites with like neighbours, and to about 0.03 electron. A positive imbalance makes Vzz more positive, but uneven p orbitals, which aren't counted, often outweigh it.", "The gradient at Pd1, Pd2, Pd3 and Pt is what is left of large parts that cancel. In our repeats of gradients over 0.3 × 10²¹ V/m² that passed our other checks, our DFT code's and VASP's sizes differed by over a quarter at 3 of 36 sites of Pd.", "The gradient at Ni1 and Ni2 is less sure than the known error says. In our repeats of gradients over 0.3 × 10²¹ V/m² that passed our other checks, our DFT code's and VASP's sizes differed by over a quarter at 17 of 48 sites of Ni, against 4% of the sites of most other elements.", "At Ni1, Ni2, Pd1, Pd2 and Pd3, a coarser mesh of k-points may change the gradient by up to a quarter, or by 0.04 × 10²¹ V/m² where it is small."]}, "run_times": {"this_property": ["Our DFT code, r²SCAN single point with electric field gradients (12 atoms, 1,152 k-points, spin-polarised): 3.3 min on 16 vCPUs (Intel Xeon).", "Our DFT code, r²SCAN single point with electric field gradients on a coarser k-mesh as a check (12 atoms, 540 k-points, spin-polarised): 2.8 min on 4 vCPUs (Intel Xeon).", "Our DFT code, r²SCAN single point (12 atoms, 540 k-points, spin-polarised): 94 s on 16 vCPUs (Intel Xeon).", "Together these used 89 vCPU-minutes."]}}